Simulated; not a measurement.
{"formula": "Sr2RhIrZn6", "space_group": "R-3m", "property": "relaxed structure and formation energy", "method": {"name": "r²SCAN", "program": "dft", "known_error": "On alloys and other crystals with few anions or none in our tests, it missed measured formation enthalpies by 0.05 eV per atom and volumes by 1.5% on average. Its competing phases and elements may have used any of our builds. Put on one zero, their energies agreed within 0.13 meV per atom in nine of ten, but about one magnetic run in fifty ended in another state."}, "notes": ["A learned potential took the relaxation's first steps, and DFT finished it. No distortion of lower symmetry was looked for, except any that an order of spins or orbitals brings, so the crystal may be unstable against one.", "The values with spin–orbit coupling rest on a further run, with no atom moved. All the others leave it out.", "The hull is built from a list of measured and predicted phases of these elements, in the same method. Most of those were relaxed by a learned potential and then loosely by DFT, which in a few left the potential's cell as it was.", "In our tests the cohesive energies of 22 transition metals missed by 0.4 eV per atom on average, and a compound carries its elements' errors in proportion.", "The states at the Fermi level are averaged over about 0.1 eV.", "The formation energy is relative to fcc Sr (ferromagnetic in r²SCAN, unlike the real metal; the moments lower that metal by about 8 meV per Sr atom), fcc Rh, fcc Ir and hcp Zn.", "Our list of phases has no other structure of this formula, so none was compared."], "values": {"formation_energy_eV_per_atom": -0.378, "energy_above_hull_meV_per_atom": 0, "cohesive_energy_eV_per_atom": 2.88, "band_gap_eV": 0.0, "states_at_fermi_level_per_eV_per_atom": 0.31, "unenhanced_sommerfeld_coefficient_mJ_per_K2_per_mol_of_atoms": 0.72, "density_g_per_cm3": 6.73, "volume_Å3_per_atom": 21.28, "magnetic_order": "none", "formation_energy_with_spin_orbit_eV_per_atom": -0.375, "band_gap_with_spin_orbit_eV": 0.0, "states_at_fermi_level_with_spin_orbit_per_eV_per_atom": 0.31, "dimensions_of_bonding": 3, "is_polar": false, "nearest_neighbours_Å": {"Rh–Zn": 2.4, "Ir–Zn": 2.44, "Sr–Zn": 3.37}, "neighbours": {"Sr": "12 Zn (3 at 3.37, 6 at 3.45 and 3 at 3.58 Å), 1 Rh at 3.64 Å, 3 Ir at 3.83 Å and 3 Sr at 4.04 Å", "Rh": "6 Zn at 2.40 Å [octahedron, angles 78 to 102°]", "Ir": "6 Zn at 2.44 Å", "Zn": "1 Rh at 2.40 Å, 1 Ir at 2.44 Å (Rh–Zn–Ir 157°), 4 Zn (2 at 2.78 and 2 at 3.01 Å) and 4 Sr (1 at 3.37, 2 at 3.45 and 1 at 3.58 Å)"}, "lowest_mixture_of_other_formulas": [{"formula": "SrIrZn3", "space_group": "P4/nmm", "share_of_atoms": 0.5, "formation_energy_eV_per_atom": -0.379, "structure_is_from": "OQMD"}, {"formula": "SrRhZn3", "space_group": "P4/nmm", "share_of_atoms": 0.5, "formation_energy_eV_per_atom": -0.376, "structure_is_from": "OQMD"}], "energy_above_that_mixture_meV_per_atom": 0}, "structure": {"cell": {"a": 6.514, "c": 17.373}, "sites": [["Sr", "6c", 0, 0, 0.2095], ["Rh", "3a", 0, 0, 0], ["Ir", "3b", 0, 0, 0.5], ["Zn", "18h", 0.1423, 0.8577, 0.6061]], "relaxed_in": "r²SCAN", "before_relaxation": {"source": "a calculated one from the Alexandria database", "space_group": "P-1", "cell": {"a": 6.525, "b": 6.633, "c": 6.875, "alpha": 63, "beta": 62.33, "gamma": 61.29}, "sites": [["Sr", "2i", 0.2102, 0.2033, 0.3733], ["Rh", "1a", 0, 0, 0], ["Ir", "1h", 0.5, 0.5, 0.5], ["Zn", "2i", 0.2464, 0.2579, 0.8182], ["Zn", "2i", 0.2538, 0.6799, 0.8192], ["Zn", "2i", 0.32, 0.7399, 0.1827]]}}, "notes_on_the_results": {"notes": ["The crystal's relaxation began in space group P-1 with 10 atoms in the primitive cell, and ended within 0.03 Å of the higher symmetry of space group R-3m.", "No lower state came from starting with parallel spins."]}, "run_times": {"relaxation_and_ground_state": ["The learned potential PET-MAD, first guess at the structure, which DFT may not use (10 atoms): 22 s on 4 vCPUs (AMD EPYC).", "r²SCAN single point, 2 runs (10 atoms): 15 s (144 k-points, light settings) and 20 s (48 k-points, spin-polarised) on 4 vCPUs (AMD EPYC).", "r²SCAN single point, 2 runs (10 atoms, 144 k-points, spin-polarised, light settings): 9 to 10 s each on 16 vCPUs (AMD EPYC).", "r²SCAN relaxation, 2 runs (10 atoms): 24 s (6×6×6 k-mesh, 6 steps) and 25 s (432 k-points, 5 steps) on 16 vCPUs (AMD EPYC).", "r²SCAN single point with band energies (10 atoms, 6×6×6 k-mesh, bands at 282 k-points): 16 s on 16 vCPUs (AMD EPYC).", "r²SCAN single point with density of states (10 atoms, 105 k-points, 840-point k-mesh for the density of states): 17 s on 16 vCPUs (AMD EPYC).", "r²SCAN+SOC single point with density of states (10 atoms, 105 k-points, 840-point k-mesh for the density of states): 51 s on 16 vCPUs (AMD EPYC).", "Together these used 44 vCPU-minutes."]}}